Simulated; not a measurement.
{"formula": "LiTlPaCl6", "space_group": "P-31c", "property": "effective masses", "method": {"name": "r²SCAN+rVV10 without spin–orbit coupling or phonons, as the bare bands' conductivity masses, averaged over each edge's carriers at 300 K", "program": "The DFT code and BoltzTraP2 26.3.1"}, "notes": ["A carrier's mass is the harmonic mean over directions.", "The distance to the next band is the least at one k-point, among the states within 0.1 eV of the edge.", "A density-of-states mass is that of one band with both spins which would hold as many carriers.", "The moments are held in their order, which a real crystal may have lost at 300 K. Another order, even of nearly the same energy, can halve or double a heavy mass.", "Values are capped at 50 mₑ. A heavier mass is only rough, and the interpolation's noise can make it far too light.", "In reality an actinide's 5f bands are much changed by spin–orbit coupling and by correlation, which are left out, so the figures for any edge that is made of them are only a rough guide.", "Coordinates of k are in the reciprocal axes of the conventional cell.", "The remaining notes are on the crystal's structure and ground state.", "Few compounds of Pa have been made, so a missing competing phase is likelier than usual.", "A partly filled 5f shell has several states in r²SCAN, and a calculation can end in one that is up to 0.1 eV per atom above the lowest, with another gap and another ranking of the magnetic orders.", "r²SCAN puts the filled 5f levels of protactinium too high and the empty ones too low, so the real gap may be much wider than r²SCAN's, as it was by 1.5 to 2 eV in our tests of three dioxides.", "With spin–orbit coupling a gap in r²SCAN+rVV10 is usually too narrow, so it needn't be nearer the real one than the gap without.", "r²SCAN+rVV10 can choose the wrong magnetic order, or give one to a crystal that really has none."], "caution": "Some of these results are doubtful; see the notes after them.", "values": {"electron_mass_mₑ": 38, "electron_masses_by_direction_mₑ": {"in the ab plane": 31, "along c": "over 50"}, "electron_density_of_states_mass_mₑ": 19, "effective_density_of_conduction_states_at_300_K_per_cm3": 2.1e+21, "conduction_bottom_at": "near k = (0.33, 0.28, 0.33)", "distance_to_the_next_conduction_band_of_its_spin_eV": 0.0, "distance_to_the_conduction_bottom_of_the_other_spin_eV": 0.34, "hole_mass_mₑ": "over 50", "hole_masses_by_direction_mₑ": {"in the ab plane": "over 50", "along c": "over 50"}, "hole_density_of_states_mass_mₑ": 24, "effective_density_of_valence_states_at_300_K_per_cm3": 3e+21, "valence_top_at": "Γ", "distance_to_the_next_valence_band_of_its_spin_eV": 0.0, "distance_to_the_valence_top_of_the_other_spin_eV": 2.15}, "structure": {"cell": {"a": 6.762, "c": 13.63}, "sites": [["Li", "2c", "1/3", "2/3", 0.25], ["Tl", "2b", 0, 0, 0], ["Pa", "2d", "2/3", "1/3", 0.25], ["Cl", "12i", 0.0085, 0.3743, 0.1398]], "relaxed_in": "r²SCAN+rVV10", "starting_structure": "a calculated one from the Alexandria database"}, "ground_state": {"method": "r²SCAN+rVV10", "program": "dft", "energy_above_hull_meV_per_atom": 23, "magnetic_order": "ferromagnetic", "kind_of_order_is_decided_in_this_method": false}, "notes_on_the_results": {"notes": ["Electrons, whose edge lies at a point near k = (0.33, 0.28, 0.33): 30.7 mₑ in the ab plane and 75 along c, with a harmonic mean of 38.2. Their density-of-states mass, that of one band with both spins which would hold as many carriers as all their valleys do, is 19.4 mₑ. Two bands of one spin meet at the edge, to within 5 meV. The other spin's edge lies about 0.34 eV higher.", "The valence band comes within 0.02 eV of its top at a point near k = (0.33, 0.28, 0.33) too.", "Holes, whose edge lies at Γ: 3700 mₑ in the ab plane and 1100 along c, with a harmonic mean of 2100. Their band comes within 0.02 eV of that edge at a point near k = (0.33, 0.28, 0.33), where the gap counts as direct. Their density-of-states mass, that of one band with both spins which would hold as many carriers as all their valleys do, is 24.3 mₑ. At the edge's own wavevector, the next band of its spin lies 0.01 eV lower. Among the states within 0.1 eV of the edge, that vertical distance falls to zero. The other spin's edge lies about 2.15 eV lower.", "The gap of these bands, 1.31 eV, is well under HSE06's, 3.40, so their edges may be other states than the real ones, or have other shapes.", "The interpolation failed our checks on a uniform k-mesh of 108 points, so these masses are from one of 864, with any finer points near the band edges.", "The remaining notes are on the crystal's structure and ground state.", "The ground state's moments on protactinium are the spins alone, without the orbital moments that spin–orbit coupling brings. The real moments on protactinium, and their order, may be quite different, or they may vanish.", "The magnetic order is undecided, since the lowest states are too close to rank with confidence."], "on_the_method": {"known_error": "We have no test on magnets or on bands as narrow as its electrons' and holes', whose masses depend strongly on the functional, and whose real carriers often hop as small polarons."}}, "run_times": {"this_property": ["r²SCAN+rVV10 single point with band energies, 16 runs (18 atoms, 75 k-points, spin-polarised): from 10 s (bands at 17 k-points) to 2.2 min (bands at 320 k-points) on 16 vCPUs, summing to 14 min.", "BoltzTraP2, band interpolation and Boltzmann transport, 3 runs (18 atoms, 20 bands): from 4 s (17 irreducible k-points) to 14 s (418 irreducible k-points) on 4 vCPUs (AMD EPYC), summing to 23 s.", "Together these used 3.8 vCPU-hours."]}}